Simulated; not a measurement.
{"formula": "GeI2", "space_group": "P-3m1", "property": "relaxed structure and ground state", "method": {"name": "SCAN", "program": "VASP 6.6.1", "in_general": "The crystal is relaxed with density functional theory in VASP, a plane-wave PAW code, using SCAN, a meta-GGA functional, with spin. DFT starts from a learned potential's guess (PET-MAD or PET-OMat) where that lies near the starting structure, and from the starting structure too where the guess goes far. A few collinear magnetic orders are tried wherever a moment survives, and the relaxation keeps the starting symmetry unless such an order lowers it. All this is at 0 K, for perfectly ordered crystals, without zero-point energy, spin–orbit coupling, a Hubbard U or long-range dispersion forces. VASP gives the energies, forces and stresses, and our own optimiser moves the atoms and the cell, with the stress corrected for the finite cutoff.", "caveats": ["Spin–orbit coupling, which is left out, may narrow this gap. In our tests on 207 iodides, pooled over methods from PBE and r²SCAN to hybrids and G₀W₀, it took 0.2 eV off the gap in the median, and up to 0.5."]}, "values": {"volume_Å3_per_atom": 36.99, "density_g_per_cm3": 4.89, "formation_energy_eV_per_atom": -0.307, "band_gap_eV": 2.18, "least_direct_gap_eV": 2.29, "magnetic_order": "none"}, "structure": {"cell": {"a": 4.25, "c": 7.093}, "sites": [["Ge", "1a", 0, 0, 0], ["I", "2d", "1/3", "2/3", 0.2456]], "relaxed_in": "SCAN", "starting_structure": "a calculated one from the Materials Cloud three-dimensional crystals database, as copied in the data set Massive Atomic Diversity", "before_relaxation": {"space_group": "P-3m1", "cell": {"a": 4.191, "c": 6.873}, "sites": [["Ge", "1a", 0, 0, 0], ["I", "2d", "1/3", "2/3", 0.252]]}}, "notes_on_the_results": {"notes": ["Relaxed GeI₂: space group P-3m1, 3 atoms in the primitive cell, 36.99 Å³ per atom, 4.89 g/cm³", "Neighbours: Ge has 6 I at 3.01 Å [GeI₆ octahedron]. I has 3 Ge at 3.01 Å.", "The strongest bonds, judged by their lengths, form layers, and the shortest contact between those is I–I at 4.36 Å.", "Formation energy: −0.307 eV per atom, from Ge (space group Fd-3m) and solid I₂ (space group Cmce).", "Magnetism: no moments survive from a start with parallel spins.", "Band gap (SCAN): 2.18 eV, indirect, from a point near k = (0.15, 0, 0.37) to A. At their nearest, the two edges' k-points lie 0.27 Å⁻¹ apart. The least direct gap is 2.29 eV, at A. Spin–orbit coupling, which is left out, may narrow this gap. In our tests on 207 iodides, pooled over methods from PBE and r²SCAN to hybrids and G₀W₀, it took 0.2 eV off the gap in the median, and up to 0.5. Here k is in the reciprocal axes of the conventional cell."]}, "run_times": {"this_calculation": ["VASP, SCAN single point (3 atoms, 75 k-points, spin-polarised, light settings): 88 s on 4 vCPUs (AMD EPYC).", "The learned potential PET-OMat, finite-difference Hessian to precondition DFT's relaxation, 2 runs (3 atoms): 10 s each on 4 vCPUs (AMD EPYC).", "VASP, SCAN relaxation, 2 runs (3 atoms, 3 steps): 2.9 min (75 k-points) and 3.1 min (240 k-points) on 16 vCPUs (AMD EPYC).", "VASP, SCAN single point with band energies (3 atoms, 108 k-points, bands at 119 k-points): 5.8 min on 4 vCPUs (AMD EPYC).", "Together these used 2.1 vCPU-hours."]}}